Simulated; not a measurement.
{"formula": "EuNi2B2C", "space_group": "I4/mmm", "property": "electric field gradients and quadrupole couplings", "method": {"name": "r²SCAN", "program": "our DFT code", "known_error": "In our tests on 74 crystals, none a known magnet or with a U, 83 quadrupole couplings lay typically 10% from the measured ones, but small ones can be far off, and in four salts with nearly degenerate d orbitals Fe's Mössbauer splittings were mostly 1.6 to 3 times too large."}, "notes": ["The gradients are for atoms at rest. Vzz is the tensor's principal value of largest size. A coupling is the size of eQVzz/h, for the isotope's tabulated quadrupole moment Q (Stone, IAEA, INDC(NDS)-0833, 2021).", "Spin–orbit coupling is left out, which can move the gradients at and beside Eu. In our tests it moved some heavy elements' by next to nothing, and Bi's in Bi₂Se₃ by over half.", "The gradient at Ni is less sure than the known error says. In our repeats of gradients over 0.3 × 10²¹ V/m² that passed our other checks, our DFT code's and VASP's sizes differed by over a quarter at 17 of 48 sites of Ni and 12 of 44 of Ir, against 4% of all others.", "The gradients are those of the magnetic state, whose order, uneven filling of the orbitals or slight distortion can give a site a gradient or an asymmetry that the structure's symmetry forbids. Where it makes a site's atoms differ, the largest is given. An NQR line leaves out the hyperfine field of that order, which would split it.", "The remaining notes are on the crystal's structure and ground state.", "r²SCAN puts Eu's filled 4f levels too high, which narrows the gap of a compound of divalent Eu or closes it, and its volume can be 5% too small. It also binds trivalent Eu too weakly, by about 0.6 eV for each Eu atom beyond its usual error, in our test against measurement.", "r²SCAN can choose the wrong magnetic order in a metal."], "caution": "Some of these results are doubtful; see the notes after them.", "values": {"sites": {"Eu": {"Vzz_1e21_V_per_m2": null}, "Ni": {"Vzz_1e21_V_per_m2": 2.47, "asymmetry": 0.01, "isotope": "61Ni", "quadrupole_coupling_size_MHz": 9.69, "highest_NQR_line_MHz": 4.84}, "B": {"Vzz_1e21_V_per_m2": -1.32, "asymmetry": 0.0, "Vzz_axis": "along c (towards a neighbouring C)", "isotope": "11B", "quadrupole_coupling_size_MHz": 1.29, "highest_NQR_line_MHz": 0.646}, "C": {"Vzz_1e21_V_per_m2": -2.08, "asymmetry": 0.02}}}, "structure": {"cell": {"a": 3.652, "c": 10.009}, "sites": [["Eu", "2a", 0, 0, 0], ["Ni", "4d", 0, 0.5, 0.25], ["B", "4e", 0, 0, 0.3518], ["C", "2b", 0, 0, 0.5]], "relaxed_in": "r²SCAN", "starting_structure": "a calculated one from the Materials Project"}, "ground_state": {"method": "r²SCAN", "program": "our DFT code", "energy_above_hull_meV_per_atom": 0, "magnetic_order": "antiferromagnetic", "kind_of_order_is_decided_in_this_method": false}, "notes_on_the_results": {"notes": ["In 10²¹ V/m², Vzz comes out as +16.0 (asymmetry 0.02) at Eu. That isn't given as a value, since the f shell isn't half full, and this calculation can't be relied on for which of its orbitals are filled.", "By Löwdin's projections, B's p orbital along the axis of Vzz holds 0.95 electrons, and the two across it 0.85 each on average. These counts move charge from anions to cations, so they compare only between sites with like neighbours, and to about 0.03 electron. In our tests an imbalance of under 0.2 electron followed the gradient poorly.", "At Ni and C, a coarser mesh of k-points may change the gradient by up to a quarter, or by 0.04 × 10²¹ V/m² where it is small.", "The remaining notes are on the crystal's structure and ground state.", "The magnetic order is undecided, since the lowest states are too close to rank with confidence."]}, "run_times": {"this_property": ["Our DFT code, r²SCAN single point with electric field gradients, 2 runs (12 atoms, spin-polarised): 27 s (1,620 k-points) and 32 s (768 k-points) on 16 vCPUs.", "Our DFT code, r²SCAN single point (12 atoms, 800 k-points, spin-polarised): 48 s on 16 vCPUs (Intel Xeon).", "Together these used 29 vCPU-minutes."]}}